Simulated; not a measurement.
{"formula": "C10H6N2O2", "space_group": "P-1", "property": "refractive index and optical absorption", "method": {"name": "r²SCAN+rVV10 by independent particles, moved to HSE06's gap, without excitons, local fields, phonons or spin–orbit coupling", "program": "dft", "known_error": "In our tests on three crystals of molecules or rare-gas atoms the refractive index was 6 to 9% too high, partly because their relaxed cells are denser than the measured ones."}, "notes": ["Local fields, which are strong in a molecule or a molecular ion, would lower the index most along its bonds, and can halve the birefringence, though they hardly changed a carbonate's.", "The onsets rest on HSE06's gap, which is too narrow in such crystals, and leave out excitons, which lower a real edge and so take back much of that error, or reverse it. In our two tests, that gap lay 0.3 and 0.4 eV above the measured edge of absorption.", "Coordinates of k are in the reciprocal axes of the conventional cell.", "The remaining notes are on the crystal's structure and ground state.", "In a crystal of molecules, the gap in r²SCAN+rVV10 was typically 35 to 45% narrower than by G₀W₀ in our tests."], "structure": {"cell": {"a": 7.291, "b": 8.182, "c": 8.199, "alpha": 68.25, "beta": 67.4, "gamma": 73.56}, "sites": [["C", "2i", 0.0049, 0.01, 0.2496], ["C", "2i", 0.1226, 0.1147, 0.623], ["C", "2i", 0.1691, 0.9854, 0.1025], ["C", "2i", 0.2098, 0.3138, -0.0085], ["C", "2i", 0.2404, 0.8199, 0.0623], ["C", "2i", 0.2399, 0.3644, 0.5124], ["C", "2i", 0.2453, 0.531, 0.5212], ["C", "2i", 0.2813, 0.1317, 0.9663], ["C", "2i", 0.2821, 0.1049, 0.4646], ["C", "2i", 0.357, 0.2667, 0.3925], ["H", "2i", 0.0397, 0.8612, 0.7251], ["H", "2i", 0.0612, 0.3647, -0.0274], ["H", "2i", 0.1946, 0.3127, 0.1296], ["H", "2i", 0.3155, 0.4017, 0.8902], ["H", "2i", 0.3379, -0.0066, 0.4085], ["H", "2i", 0.4802, 0.3076, 0.2688], ["O", "2i", 0.0959, 0.2745, 0.6523], ["O", "2i", 0.4221, 0.1022, 0.8335], ["N", "2i", 0.2458, 0.6672, 0.5341], ["N", "2i", 0.3003, 0.6875, 0.0241]], "relaxed_in": "r²SCAN+rVV10", "starting_structure": "a measured one from the Crystallography Open Database"}, "values": {"refractive_index_at_long_wavelengths": 1.95, "electronic_permittivity": 3.79, "refractive_index_at_589_nm": 2.17, "refractive_index_at_589_nm_by_polarisation": {"at 39° from a": 1.52, "at 28° from b": 2.1, "at 51° from a": 2.72}, "birefringence_at_long_wavelengths": 0.758, "birefringence_at_589_nm": 1.202, "abbe_number": null, "onset_of_direct_absorption_at_1_per_μm_eV": 2.69, "onset_above_band_gap_eV": 0.05, "onset_of_direct_absorption_at_10_per_μm_eV": 2.73, "direct_absorption_at_589_nm_per_μm": 0, "efficiency_of_an_ideal_solar_cell_0.5_μm_thick_by_direct_absorption_percent": 8.6}, "ground_state": {"method": "r²SCAN+rVV10", "program": "dft", "energy_above_hull_meV_per_atom": 382, "magnetic_order": "none"}, "notes_on_the_results": {"notes": ["Every transition is moved up by 0.64 eV, which makes the least direct gap 2.69 eV, as in HSE06. The band gap in HSE06 is 2.64 eV, and without phonons nothing is absorbed between the two.", "The transition across r²SCAN+rVV10's least direct gap, at the zone-boundary point k = (0.5, 0.5, 0.5), is allowed: its Kane energy 2|p|²/m is 1.44 eV, as a mean over polarisations.", "Some polarisation reaches 1 per μm at 2.69 eV, and at 2.92 eV all of them do, a spread of 0.24 eV. The first polarisation lies at 51° from a and the last at 46° from b, 89° apart.", "Up to 10 eV, the mean ε₂, smoothed by 0.1 eV, has 5 peaks, of which the lowest in energy and the most prominent are 6.3 at 3.0 eV, 3.6 at 5.1 eV, 0.95 at 6.7 eV and 5.6 at 8.7 eV.", "The mean index rises by 0.3923 from 656 to 486 nm, for an Abbe number of 3.0, which doesn't count, since the crystal absorbs at or near those wavelengths.", "Sunlight (AM1.5G) offers 4.6 mA/cm² above the band gap of 2.64 eV, of which a film 500 nm thick on a mirror, with no reflection at its front, absorbs 4.0. With only the radiative loss of a perfect absorber with that gap, a film's efficiency would be 8.6%.", "The remaining notes are on the crystal's structure and ground state.", "Its volume ends 7% smaller than in the measured structure from which it began. The calculation leaves out thermal and zero-point expansion."]}, "run_times": {"this_property": ["HSE06 single point with band energies (40 atoms, 24 k-points, bands at 6 k-points): 30 s on 16 vCPUs (AMD EPYC).", "r²SCAN+rVV10 single point with independent-particle optics (40 atoms, 48 k-points, 167 bands, k·p interpolation between the k-points): 33 s on 16 vCPUs (AMD EPYC).", "r²SCAN+rVV10 single point with independent-particle optics (40 atoms, 48 k-points, 1 k-point for the optics, 53 empty bands): 25 s on 16 vCPUs (AMD EPYC).", "Together these used 23 vCPU-minutes."]}}